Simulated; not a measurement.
{"formula": "LaRhAs2", "space_group": "Cmcm", "property": "optical response and colour of a metal", "method": {"name": "r²SCAN", "program": "dft", "known_error": "In our tests on 21 metals, its reflectance near 633 nm missed the measured one by 4 percentage points in the median, but by 19 to 28 in copper, TiN and AuAl₂, and in an earlier test by 38 in VN."}, "notes": ["The spectrum is that of independent particles, without local fields or spin–orbit coupling. The free electrons' damping isn't calculated, but taken as 0.1 eV. The transitions between bands are smeared by 0.1 eV, and their lifetimes, which would smooth peaks and dips, are left out.", "A reflectance is a flat surface's at normal incidence, and the colour is that of its mirror reflection in daylight. They and ε are means over polarisations. The film is free-standing and has that mean ε, and the sunlight is AM1.5G. The sphere is far smaller than the wavelength, and a value for a range is a mean over photon energy.", "r²SCAN misplaces the f levels of La, so the transitions from or to them are unreliable.", "The lowest plasmon is taken as the first energy at which ε₁ rises through zero with an ε₂ under 2, or under 5 if that zero is sharp. The strongest peak of energy loss can lie far higher. Over 8 eV ε₁ often grazes zero, so the plasmon can be many eV wide, and another zero could have counted. Its energy hasn't been tested against measurement."], "values": {"unscreened_plasma_energy_of_free_electrons_eV": 4.0, "least_unscreened_plasma_energy_over_polarisations_eV": 2.37, "polarisation_of_plasmon_and_onset": "along c", "lowest_plasmon_eV": 15.42, "interband_onset_eV": null, "reflectance_percent": {"450 nm": 45, "550 nm": 47, "633 nm": 47, "650 nm": 47}, "permittivity_at_633_nm": {"ε1": 3.5, "ε2": 16}, "interband_ε2": {"0.5 eV": 56, "0.75 eV": 30, "1 eV": 24, "1.25 eV": 16, "1.5 eV": 14, "2 eV": 16, "3 eV": 12, "5 eV": 9.1}, "colour_CIELAB": {"L*": 74, "a*": -1, "b*": 2, "C*": 2}, "sunlight_absorbed_by_an_opaque_piece_percent": 47, "daylight_through_a_10_nm_film_percent": 29, "width_of_hyperbolic_range_eV": 0.0, "absorption_of_a_small_sphere_in_water_um2_per_um3": {"400 to 700 nm": 16, "700 to 1350 nm": 7.2}, "mean_interband_ε2_from_800_to_2500_nm": 25}, "structure": {"cell": {"a": 4.403, "b": 16.478, "c": 4.6}, "sites": [["La", "4c", 0, 0.1085, 0.25], ["Rh", "4c", 0, 0.3147, 0.25], ["As", "4c", 0, 0.4629, 0.25], ["As", "4c", 0, 0.7473, 0.25]], "relaxed_in": "r²SCAN", "starting_structure": "a calculated one from the Alexandria database"}, "ground_state": {"method": "r²SCAN", "program": "dft", "energy_above_hull_meV_per_atom": 67, "magnetic_order": "none"}, "notes_on_the_results": {"notes": ["The free electrons' plasma energy is 4.00 eV (4.2 along a, 2.4 along b and 5.0 along c). The plasmon is given for light polarised along c, where the crystal conducts best. That polarisation's ε₁ first rises through zero at 3.32 eV, but with an ε₂ of 9.5 that is too damped to count as a plasmon. The lowest zero that is sharp, or has little loss, is the plasmon at 15.42 eV.", "For light polarised along c, the ε₂ of the transitions between bands is already over 1 at 0.3 eV, the lowest energy that is looked at, so no onset is given. A clear window, in which it stays under 1 just above the plasmon, is looked for only where the plasmon lies under 5 eV.", "At 633 nm, by axis, ε is 3.2 + 11i along a, 8.9 + 19i along b and −1.6 + 18i along c. Depending on the polarisation, it reflects 39% along a, 48% along b and 54% along c, a contrast of 15 points.", "The absorption of a small sphere of it in water has no strong, clear peak between 0.5 and 5 eV, but rises to 48 μm² per μm³ by 5 eV. The sphere's plasmon needs ε₁ near −3.5 and a small ε₂.", "From 0.67 eV to 3.32 eV, ε₁ is negative for one polarisation and positive for another, and that is the widest of several such stretches. But to count as hyperbolic it has to be larger in size than ε₂ in both, and no such range is 0.05 eV wide. Within that stretch it comes nearest at 1.41 eV, where ε is −2.9 + 10i along a, 12 + 18i along b and −10 + 15i along c.", "The remaining notes are on the crystal's structure and ground state.", "The crystal's relaxation began in space group P2_1/m with 8 atoms in the primitive cell, and ended within 0.03 Å of the higher symmetry of space group Cmcm."]}, "run_times": {"this_property": ["r²SCAN single point with independent-particle optics (8 atoms, 360 k-points, 141 bands, k·p interpolation between the k-points): 2.6 min on 4 vCPUs (AMD EPYC)."]}}